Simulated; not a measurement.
{"formula": "BiSb3Te6", "space_group": "Cm", "property": "Bader charges", "method": {"name": "r²SCAN+rVV10, with Bader's analysis of the density", "program": "our DFT code", "known_error": "In our tests on over 100 crystals, our DFT code's and VASP's mean charges of an element differed by 0.01 e in the median, and by about 0.3 e at most, in perchlorates, where our DFT code's match a calculation with all the electrons."}, "notes": ["Sites are numbered by element in the order of the structure's list, and are given only where an element's atoms differ by 0.05 e or more.", "A Bader charge is not an oxidation state: in a salt it's usually smaller, and in an alloy it also counts how the atoms share the space.", "Our own script averages the atoms' charges, and gives any maximum of the density on a bond between two like atoms of a non-metal or metalloid to those atoms.", "The values leave out spin–orbit coupling.", "The remaining notes are on the crystal's structure and ground state.", "The ground state's two gaps alone don't show whether spin–orbit coupling has inverted the bands.", "Without spin–orbit coupling, the gap in r²SCAN+rVV10 of a compound of Pb, Bi or Po can be far wider than the real one, as it is in PbTe and Bi₂Te₃.", "With spin–orbit coupling a gap in r²SCAN+rVV10 is usually too narrow, unless the bands are inverted, so it needn't be nearer the real one than the gap without."], "values": {"mean_charges_e": {"Bi": 0.76, "Sb": 0.6, "Te": -0.43}, "charges_of_unlike_sites_e": {"Te1": -0.53, "Te2": -0.36, "Te3": -0.41, "Te4": -0.56, "Te5": -0.34, "Te6": -0.38}, "mean_basin_volumes_Å3": {"Bi": 26.9, "Sb": 25.9, "Te": 38.2}}, "structure": {"cell": {"a": 20.88, "b": 4.313, "c": 7.473, "beta": 96.87}, "sites": [["Bi", "2a", 0, 0, 0], ["Sb", "2a", 0.1931, 0, 0.3981], ["Sb", "2a", 0.4961, 0, 0.5022], ["Sb", "2a", 0.6881, 0, 0.8981], ["Te", "2a", 0.095, 0, 0.6962], ["Te", "2a", 0.2715, 0, 0.0896], ["Te", "2a", 0.4147, 0, 0.7988], ["Te", "2a", 0.5965, 0, 0.2028], ["Te", "2a", 0.7718, 0, 0.5937], ["Te", "2a", 0.9153, 0, 0.3132]], "relaxed_in": "r²SCAN+rVV10", "starting_structure": "a calculated one from the Alexandria database"}, "ground_state": {"method": "r²SCAN+rVV10", "program": "our DFT code", "energy_above_hull_meV_per_atom": 0, "magnetic_order": "none"}, "run_times": {"this_property": ["Our DFT code, r²SCAN+rVV10 single point with Bader charges (10 atoms, 135 k-points): 15 s on 16 vCPUs (AMD EPYC)."]}}